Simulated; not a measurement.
{"material": "amorphous SiO₂/largely crystalline HfO₂ with an oxide layer of Tb, at 10.9×10¹⁴ cations/cm²", "family": "thinner and thicker dipole layers between amorphous silica and largely crystalline hafnia", "design": {"dopant": "Tb", "codopant": null, "share": 50, "cations": 12}, "added_cations_1e14_per_cm2": {"Tb": 10.88}, "method": "Learned potentials made this structure. NEP89 quenched the two films, and PET-MAD relaxed them, and then, with every mass set to 25 u, melted the middle of the stack at 5000 K, held it at 3200 K for 4.5 ps, cooled it to 1400 K in 9 ps and then to 100 K, and relaxed it. r²SCAN in our DFT code at 500 eV (PAW, Γ point, dipole correction) then relaxed it for up to 12 steps, towards 0.12 eV/Å. Atoms tagged 0 stayed where the potentials put them, and those tagged 2 moved as one body. The undoped stacks' and crystalline oxides' values were calculated beforehand in our DFT code, with the same PAW files. A threshold shift is the vacuum step of a blank, which is the same stack with a layer of HfO₂, less this stack's. The learned potential is poor for open 4f shells, so it melted Y in place of Tb, and only the DFT relaxation tells the two apart. There Tb is trivalent, with its 4f electrons held in the core, so their levels are left out of the gap. The blank's layer has as many cations as this one. What HSE06 adds to the blank is taken from a blank with eight. No cell was tested for whether bonds still join the silica to the hafnia.", "check_against_measurements": "At this dose the method failed its check. With La, Al and Y, mean shifts from the blank were 0.37 V off, where predicting no shift gives 0.29, though the three came out in the measured order. From the stack with no layer, which wasn't the check's zero, they were 0.20 V off. The measured values were interpolated or scaled from other doses, and the other elements and quantities are unchecked at this one. No measured shift was compared for Tb.", "limits": "There is no silicon channel, gate metal or fixed charge, and the layer was put at the interface by hand. The potentials have no explicit long-range electrostatics. PET-MAD's energies favour large dipoles more than r²SCAN's do, so it probably exaggerates differences between layers. The slab's free faces can set its gap. The melt's height is fixed by an assumed volume for each oxide, which the added thickness mostly repeats.", "note": "This is one small glass. Its step scatters from glass to glass by 0.6 to 1.2 V, depending on the layer, so only the mean of many is a prediction. A state's shares are as our DFT code divides it among the atoms, and another division would give other shares.", "caution": "Some of these results are doubtful; see the notes after them.", "zero_of_the_shifts": "The blank only adds HfO₂ to HfO₂, which should shift nothing, yet its vacuum step lies 0.41 ± 0.05 V from that of the stack with no layer, for an unknown cause. So the zero of these shifts is unsure by about that much, and those from the blank were mostly more negative than the measured ones.", "threshold_shift_of_all_cells_V": {"mean": -0.633, "standard_error": 0.089, "cells": 128, "mean_from_the_stack_with_no_layer": -0.223}, "r2SCAN": {"vacuum_step_hafnia_less_silica_eV": -2.797, "slab_gap_eV": 3.032, "highest_filled_state_shares": {"O": 0.94, "Si": 0.03, "Hf": 0.0, "Tb": 0.03}, "lowest_empty_state_shares": {"O": 0.41, "Si": 0.0, "Hf": 0.57, "Tb": 0.02}, "threshold_shift_V": 1.786, "largest_force_left_eV_per_angstrom": 0.365, "dopants": {"Tb": {"effective_coordination_number": 5.2, "oxygen_bond_angstrom": 2.272, "share_of_its_oxygens_on_Si": 0.51, "share_of_its_oxygens_on_Hf": 0.55}}, "Si_O_Si_bridges": 37, "oxygens_on_one_Si": 22, "O_O_bonds": 0}, "structure_from_the_learned_potentials": {"cell_angstrom": [10.5, 10.5, 31.0], "elements": "O O Si O O O O O O Si Si O Si Si Si O O O Si O O O Si O O O Si Si O O Si O O O Si O Si O O Si O O O O O Si O Si O Si Si O O Si Si Si O O O O O Si O O O O Si Si O O O O Hf O O Hf Hf O O Hf O O O Hf O O O O O O O O O Hf O O O Hf Hf O O Hf O Hf O O Hf O Hf O Hf O O O Hf O Hf Hf O O O O O Hf Hf O Hf Hf Hf Hf O O O O O O Hf O O O O Hf O O Tb O Tb Tb O Tb Tb O Tb O O Tb O Tb O O O O O O O O O O Tb O Tb Tb O Tb", "tags": "011110111000001011111011111000010110111000100010011000110110111011010101211221211111222112112222112221111222212121111222221121121111112211222222111111111111111111111111111111", "positions_angstrom": [[4.499, 5.243, 8.221], [1.922, 2.707, 9.994], [7.061, 4.856, 11.657], [8.533, 6.898, 14.552], [5.407, 7.878, 18.588], [5.368, 9.921, 8.051], [6.26, 4.434, 12.946], [8.441, 8.247, 9.578], [4.813, 9.269, 16.503], [0.792, 3.009, 8.871], [7.914, 2.068, 6.597], [8.447, 5.785, 8.73], [2.76, 0.124, 5.857], [0.438, 2.083, 6.086], [7.646, 6.861, 9.693], [2.792, 8.955, 5.443], [1.642, 4.944, 11.434], [7.629, 9.903, 11.42], [10.271, 3.998, 15.223], [6.084, 6.974, 9.277], [7.527, 6.447, 11.321], [0.823, 3.657, 5.702], [1.723, 9.373, 14.364], [6.142, 1.109, 10.046], [10.258, 10.068, 10.295], [8.422, 1.76, 11.318], [1.812, 3.289, 11.543], [3.788, 9.513, 8.244], [1.086, 4.467, 8.152], [6.609, 2.054, 5.592], [2.963, 7.455, 6.274], [3.959, 6.1, 10.671], [4.731, 3.863, 5.967], [8.63, 4.295, 11.665], [5.119, 5.7, 9.636], [4.02, 1.155, 5.438], [4.227, 8.126, 17.479], [1.753, 7.441, 11.541], [3.15, 6.018, 13.274], [8.201, 5.135, 7.273], [9.337, 1.757, 5.844], [6.716, 5.608, 6.704], [0.313, 2.806, 12.03], [8.079, 3.522, 7.301], [2.84, 0.066, 7.476], [6.01, 0.874, 8.466], [6.118, 4.574, 10.312], [5.057, 2.26, 6.124], [9.622, 5.495, 6.503], [9.438, 2.965, 11.178], [4.474, 9.723, 14.917], [3.342, 8.028, 7.751], [1.396, 0.926, 5.396], [5.08, 5.308, 6.692], [2.752, 6.158, 11.737], [8.073, 6.034, 15.874], [7.493, 1.018, 7.788], [0.474, 4.995, 14.174], [0.718, 8.084, 14.21], [1.676, 6.366, 6.291], [3.042, 2.848, 12.424], [7.023, 0.958, 11.402], [9.866, 3.122, 9.627], [4.261, 6.503, 5.893], [3.394, 9.626, 9.794], [6.484, 1.677, 16.342], [0.707, 5.04, 6.64], [9.022, 9.21, 10.763], [0.707, 1.94, 7.668], [3.825, 6.582, 17.01], [5.08, 1.998, 7.737], [3.184, 8.731, 14.655], [9.128, 4.624, 24.065], [3.493, 0.984, 17.477], [8.626, 9.822, 14.779], [3.876, 2.037, 25.17], [7.376, 2.038, 25.172], [1.373, 2.039, 18.189], [5.625, 5.986, 25.545], [8.684, 0.587, 19.106], [1.997, 9.763, 21.956], [4.019, 0.782, 14.772], [6.602, 0.664, 19.286], [8.885, 7.27, 19.067], [0.372, 8.76, 23.789], [9.129, 3.182, 25.594], [3.876, 8.76, 23.786], [1.998, 4.757, 18.641], [7.37, 5.97, 19.527], [3.88, 6.038, 23.586], [6.571, 5.71, 16.241], [9.046, 2.324, 18.101], [7.37, 8.759, 23.787], [9.12, 9.872, 24.072], [7.374, 6.04, 23.586], [9.121, 0.738, 25.544], [1.748, 7.147, 20.895], [0.326, 8.825, 21.103], [5.624, 9.876, 24.075], [7.38, 3.51, 23.778], [2.125, 3.179, 25.588], [0.15, 1.486, 21.512], [5.925, 4.565, 21.942], [1.661, 6.728, 18.398], [9.482, 7.205, 21.17], [0.376, 6.04, 23.585], [5.628, 4.626, 24.063], [5.624, 0.741, 25.551], [0.373, 7.283, 25.175], [9.508, 10.009, 22.024], [3.874, 7.284, 25.175], [3.541, 3.629, 15.282], [9.12, 8.428, 25.599], [1.25, 10.115, 15.817], [0.248, 5.395, 21.228], [7.954, 9.0, 19.642], [5.924, 9.138, 20.16], [0.374, 2.037, 25.168], [2.124, 5.984, 25.541], [3.878, 3.508, 23.776], [2.124, 0.737, 25.542], [0.372, 0.789, 23.585], [5.693, 10.285, 21.936], [7.187, 5.971, 21.522], [7.37, 7.284, 25.176], [0.193, 0.182, 19.948], [0.189, 3.557, 18.359], [2.124, 9.871, 24.07], [5.33, 1.558, 17.864], [3.588, 6.526, 21.523], [2.799, 8.493, 18.188], [4.718, 2.155, 20.932], [4.109, 9.952, 19.885], [0.301, 3.44, 20.497], [3.882, 0.789, 23.587], [2.124, 8.427, 25.597], [3.686, 0.539, 21.46], [8.945, 4.794, 21.97], [7.371, 0.79, 23.588], [0.376, 3.509, 23.774], [5.621, 8.431, 25.604], [2.128, 4.623, 24.063], [9.124, 5.986, 25.543], [5.627, 3.184, 25.59], [1.58, 10.357, 18.106], [9.987, 2.467, 14.859], [2.35, 1.976, 15.829], [5.54, 5.481, 18.105], [0.909, 3.911, 16.403], [2.527, 5.584, 15.264], [10.499, 6.579, 12.751], [5.621, 7.452, 21.41], [4.857, 2.781, 13.602], [2.252, 4.861, 21.904], [5.666, 9.204, 14.02], [6.73, 1.98, 21.69], [8.614, 7.064, 17.099], [9.918, 8.521, 15.952], [8.947, 4.652, 15.931], [8.704, 1.768, 20.87], [9.416, 10.269, 17.419], [2.126, 1.806, 21.196], [0.26, 8.299, 19.01], [0.99, 6.814, 16.636], [9.399, 8.279, 12.041], [6.219, 1.338, 12.698], [4.098, 5.597, 19.975], [4.952, 3.396, 18.445], [7.549, 8.625, 13.407], [1.7, 10.331, 13.103], [1.727, 9.626, 11.066], [8.528, 1.202, 15.83], [10.277, 5.685, 19.196], [3.146, 3.504, 20.019]]}, "structure_after_r2SCAN": {"cell_angstrom": [10.5, 10.5, 31.0], "elements": "O O Si O O O O O O Si Si O Si Si Si O O O Si O O O Si O O O Si Si O O Si O O O Si O Si O O Si O O O O O Si O Si O Si Si O O Si Si Si O O O O O Si O O O O Si Si O O O O Hf O O Hf Hf O O Hf O O O Hf O O O O O O O O O Hf O O O Hf Hf O O Hf O Hf O O Hf O Hf O Hf O O O Hf O Hf Hf O O O O O Hf Hf O Hf Hf Hf Hf O O O O O O Hf O O O O Hf O O Tb O Tb Tb O Tb Tb O Tb O O Tb O Tb O O O O O O O O O O Tb O Tb Tb O Tb", "tags": "011110111000001011111011111000010110111000100010011000110110111011010101211221211111222112112222112221111222212121111222221121121111112211222222111111111111111111111111111111", "positions_angstrom": [[4.499, 5.243, 8.221], [1.93, 2.664, 9.969], [7.13, 4.852, 11.607], [8.608, 6.631, 14.467], [5.532, 7.516, 18.606], [5.368, 9.921, 8.051], [6.317, 4.432, 12.888], [8.413, 8.279, 9.534], [4.913, 8.931, 16.498], [0.792, 3.009, 8.871], [7.914, 2.068, 6.597], [8.447, 5.785, 8.73], [2.76, 0.124, 5.857], [0.438, 2.083, 6.086], [7.655, 6.879, 9.664], [2.792, 8.955, 5.443], [1.658, 4.855, 11.43], [7.695, 9.874, 11.459], [10.318, 3.729, 15.125], [6.085, 6.979, 9.292], [7.563, 6.457, 11.31], [0.823, 3.657, 5.702], [1.825, 9.165, 14.295], [6.139, 1.055, 10.059], [10.25, 10.106, 10.24], [8.374, 1.786, 11.289], [1.799, 3.197, 11.517], [3.788, 9.513, 8.244], [1.086, 4.467, 8.152], [6.609, 2.054, 5.592], [2.963, 7.455, 6.274], [4.016, 5.987, 10.675], [4.731, 3.863, 5.967], [8.711, 4.32, 11.664], [5.165, 5.667, 9.613], [4.02, 1.155, 5.438], [4.345, 7.841, 17.524], [1.808, 7.314, 11.528], [3.263, 5.838, 13.231], [8.201, 5.135, 7.273], [9.337, 1.757, 5.844], [6.716, 5.608, 6.704], [0.307, 2.726, 12.006], [8.079, 3.522, 7.301], [2.84, 0.066, 7.476], [6.01, 0.874, 8.466], [6.213, 4.556, 10.255], [5.057, 2.26, 6.124], [9.622, 5.495, 6.503], [9.444, 2.936, 11.158], [4.594, 9.513, 14.943], [3.342, 8.028, 7.751], [1.396, 0.926, 5.396], [5.08, 5.308, 6.692], [2.806, 6.044, 11.721], [8.14, 5.774, 15.793], [7.493, 1.018, 7.788], [0.533, 4.779, 14.126], [0.849, 7.841, 14.142], [1.676, 6.366, 6.291], [3.012, 2.742, 12.415], [7.029, 0.906, 11.408], [9.866, 3.129, 9.618], [4.261, 6.503, 5.893], [3.415, 9.627, 9.799], [6.817, 0.855, 17.062], [0.707, 5.04, 6.64], [9.058, 9.203, 10.722], [0.707, 1.94, 7.668], [3.88, 6.309, 17.059], [5.08, 1.998, 7.737], [3.291, 8.556, 14.615], [9.328, 4.168, 23.998], [3.616, 0.583, 17.541], [8.713, 9.507, 14.726], [4.076, 1.582, 25.104], [7.576, 1.582, 25.106], [1.616, 1.805, 18.23], [5.825, 5.531, 25.478], [8.855, 0.331, 19.052], [2.24, 9.276, 21.852], [4.215, 0.596, 14.857], [6.915, 0.307, 19.699], [9.03, 6.85, 18.976], [0.572, 8.305, 23.722], [9.329, 2.726, 25.528], [4.076, 8.304, 23.719], [2.185, 4.46, 18.508], [7.515, 5.55, 19.448], [4.08, 5.582, 23.52], [6.638, 5.412, 16.14], [9.27, 2.044, 18.096], [7.57, 8.303, 23.72], [9.321, 9.417, 24.005], [7.574, 5.584, 23.52], [9.322, 0.282, 25.478], [1.909, 6.724, 20.797], [0.48, 8.42, 21.004], [5.824, 9.421, 24.008], [7.581, 3.054, 23.712], [2.325, 2.724, 25.521], [0.344, 1.121, 21.472], [6.148, 4.073, 21.879], [1.835, 6.426, 18.35], [9.641, 6.798, 21.108], [0.576, 5.585, 23.518], [5.829, 4.17, 23.997], [5.825, 0.286, 25.484], [0.573, 6.828, 25.108], [9.678, 9.582, 21.966], [4.075, 6.828, 25.108], [3.73, 3.514, 15.302], [9.32, 7.972, 25.532], [1.333, 9.887, 15.735], [0.432, 5.005, 21.169], [8.144, 8.588, 19.54], [6.215, 8.708, 20.156], [0.574, 1.581, 25.102], [2.324, 5.529, 25.474], [4.078, 3.053, 23.71], [2.324, 0.282, 25.475], [0.572, 0.334, 23.519], [5.796, 9.774, 21.932], [7.372, 5.511, 21.442], [7.571, 6.828, 25.109], [0.331, -0.159, 19.904], [0.359, 3.288, 18.26], [2.324, 9.416, 24.003], [5.359, 1.002, 18.326], [3.752, 6.103, 21.467], [2.932, 8.239, 18.261], [4.884, 1.706, 20.754], [4.548, 9.771, 19.669], [0.591, 3.089, 20.435], [4.082, 0.334, 23.521], [2.324, 7.971, 25.531], [3.893, 0.101, 21.367], [9.151, 4.368, 21.912], [7.572, 0.334, 23.522], [0.576, 3.054, 23.708], [5.821, 7.975, 25.537], [2.328, 4.168, 23.997], [9.325, 5.531, 25.476], [5.827, 2.728, 25.523], [1.604, 10.054, 17.986], [9.861, 2.258, 14.717], [2.664, 1.773, 15.94], [5.606, 5.05, 18.017], [0.989, 3.545, 16.284], [2.567, 5.392, 15.196], [10.52, 6.371, 12.637], [5.832, 7.001, 21.389], [4.875, 2.812, 13.471], [2.444, 4.462, 21.864], [5.78, 9.028, 14.021], [6.936, 1.576, 21.623], [8.673, 6.792, 17.025], [10.029, 8.225, 15.877], [9.06, 4.432, 15.926], [8.965, 1.488, 20.865], [9.675, 9.984, 17.382], [2.331, 1.372, 21.223], [0.374, 7.931, 18.967], [1.08, 6.542, 16.622], [9.523, 8.192, 11.917], [6.23, 1.288, 12.71], [4.282, 5.172, 19.954], [5.015, 2.966, 18.416], [7.598, 8.365, 13.3], [1.796, 10.15, 13.06], [1.701, 9.494, 11.014], [8.619, 0.842, 15.818], [10.435, 5.292, 19.132], [3.192, 3.089, 19.915]]}, "notes_on_the_results": {"known_limit": "Where our DFT code holds a lanthanide's 4f shell in the core, it uses pslibrary's PAW files with an added f projector. That projector was set by agreement with VASP, so a repeat in VASP isn't wholly independent. "}, "run_times": ["melt and quench of 2 cells with the learned potential PET-MAD, 64 runs (174 atoms): 2,714 to 5,619 s each on 4 vCPUs (AMD EPYC, Intel Xeon).", "r²SCAN relaxation in our DFT code, 128 runs (174 atoms): 144 to 793 s each on 16 vCPUs (AMD EPYC, Intel Xeon).", "HSE06 single point in our DFT code, 4 runs (174 atoms): 538 to 1,112 s each on 16 vCPUs (AMD EPYC, Intel Xeon)."]}